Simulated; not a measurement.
{"formula": "Na2Si2O5", "space_group": "P2_1/c", "property": "Bader charges", "method": {"name": "r²SCAN, with Bader's analysis of the density", "program": "our DFT code", "known_error": "In our tests on over 100 crystals, our DFT code's and VASP's mean charges of an element differed by 0.01 e in the median, and by about 0.3 e at most, in perchlorates, where our DFT code's match a calculation with all the electrons."}, "notes": ["A Bader charge is not an oxidation state: in a salt it's usually smaller, and in an alloy it also counts how the atoms share the space.", "Our own script averages the atoms' charges, and gives any maximum of the density on a bond between two like atoms of a non-metal or metalloid to those atoms.", "The remaining notes are on the crystal's structure and ground state.", "The gap in r²SCAN is typically 20 to 30% too narrow, by our tests."], "values": {"mean_charges_e": {"Na": 0.88, "Si": 3.33, "O": -1.68}, "mean_basin_volumes_Å3": {"Na": 8.8, "Si": 2.8, "O": 18.5}}, "structure": {"cell": {"a": 8.109, "b": 4.835, "c": 12.255, "beta": 104.01}, "sites": [["Na", "4e", 0.1204, 0.2467, 0.0565], ["Na", "4e", 0.363, 0.7246, 0.5275], ["Si", "4e", 0.0975, 0.7031, 0.2232], ["Si", "4e", 0.4728, 0.6817, 0.8183], ["O", "4e", 0.0485, 0.1252, 0.7326], ["O", "4e", 0.1103, 0.7323, 0.5986], ["O", "4e", 0.2743, 0.7457, 0.8202], ["O", "4e", 0.4055, 0.244, 0.5629], ["O", "4e", 0.4837, 0.1469, 0.2865]], "relaxed_in": "r²SCAN", "starting_structure": "a measured one from the Crystallography Open Database"}, "ground_state": {"method": "r²SCAN", "program": "our DFT code", "energy_above_hull_meV_per_atom": 0, "magnetic_order": "none"}, "run_times": {"this_property": ["Our DFT code, r²SCAN single point with Bader charges (36 atoms, 96 k-points): 22 s on 16 vCPUs (AMD EPYC)."]}}